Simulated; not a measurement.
{"formula": "Nb5Ga2Sb", "space_group": "I4/mcm", "property": "plasma frequency and Fermi velocity", "method": {"name": "r²SCAN", "program": "The DFT code and BoltzTraP2 26.3.1", "known_error": "In our tests on 28 metals, its plasma frequencies missed the measured ones by 13% in the median and were mostly too high, most of all in the magnets Fe and FeSn, at 1.7 and 2.6 times the measured."}, "notes": ["BoltzTraP2 interpolated the bands from 3434 irreducible k-points. The sums over the Fermi surface are at 300 K, without spin–orbit coupling. The plasma frequency is Drude's, unscreened. All electrons are taken to have one mean free path λ, which isn't calculated. Correlations that make electrons heavier are left out."], "structure": {"cell": {"a": 6.801, "c": 12.215}, "sites": [["Nb", "4c", 0, 0, 0], ["Nb", "16l", 0.1632, 0.6632, 0.148], ["Ga", "8h", 0.3681, 0.8681, 0], ["Sb", "4a", 0, 0, 0.25]], "relaxed_in": "r²SCAN", "starting_structure": "a calculated one from the Alexandria database"}, "values": {"plasma_frequency_eV": 2.46, "rms_fermi_velocity_1e5_m_per_s": 4.26, "resistivity_times_mean_free_path_1e-16_ohm_m2": 36.5, "lowest_plasma_frequency_eV": 2.32, "highest_plasma_frequency_eV": 2.52, "resistivity_times_mean_free_path_along_best_axis_1e-16_ohm_m2": 35.0, "resistivity_times_mean_free_path_along_worst_axis_1e-16_ohm_m2": 39.8}, "ground_state": {"method": "r²SCAN", "program": "dft", "energy_above_hull_meV_per_atom": 0, "magnetic_order": "none"}, "notes_on_the_results": {"notes": ["The plasma frequency is 2.52 eV in the ab plane and 2.32 along c, with a root mean square of 2.46. On their own k-mesh, these sums have 0.22 states per eV and atom at the Fermi level.", "The resistivity times λ is 35.0 × 10⁻¹⁶ Ω m² in the ab plane and 39.8 along c, with a harmonic mean of 36.5."]}, "run_times": {"this_property": ["r²SCAN single point with band energies, 14 runs (16 atoms, 200 k-points): from 8 s (bands at 30 k-points) to 67 s (bands at 1,145 k-points) on 16 vCPUs (AMD EPYC), summing to 9.1 min.", "BoltzTraP2, band interpolation and Boltzmann transport, 5 runs (16 atoms, 10 bands): from 5 s (30 irreducible k-points) to 18 s (1,221 irreducible k-points) on 4 vCPUs (AMD EPYC), summing to 44 s.", "BoltzTraP2, band interpolation and Boltzmann transport (16 atoms, 10 bands, 3,434 irreducible k-points): 74 s on 32 vCPUs (AMD EPYC).", "Together these used 3.1 vCPU-hours."]}}